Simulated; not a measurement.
{"film": "amorphous In–Ga–Zn oxide (In:Ga:Zn = 5:1:6)", "defect": "an added O₂ molecule", "series": "O₂ molecules in amorphous In–Ga–Zn oxide (In:Ga:Zn = 5:1:6), from site to site", "method": "Plane-wave PAW DFT in our DFT code, at the one k-point (¼, ¼, ¼) and at the film's own fixed lattice. r²SCAN found the structures, with the middle of a smooth cutoff at 330 eV in the searches and then at 540 eV. HSE06, DD-PBE0 and HISS are single points at those structures, at 510 eV. DD-PBE0 has 1/ε∞ = 0.256 of exact exchange, by the film's calculated ε∞, and HISS is a double range-separated hybrid. An even number of electrons was relaxed without spin, and then tested for a lower magnetic state in r²SCAN, but not in the hybrids. \"HSE06, relaxed\" is no single point, but has each structure converged again in HSE06. At each charge DFT relaxed starting structures about the site. Where a first round of those gave a form of the wanted sort, with an even number of electrons, a learned potential proposed more. The lowest form of that sort was taken, which needn't be the lowest in the cell. Where hops were searched, it then settled, step by step, into any lower minimum that it reaches with its charge kept, either over less than 0.2 eV or, if that minimum is no hop away, by a way no higher than its lowest hop. The film wasn't annealed about it. The two added O stay bonded: as a molecule at 0, a superoxide at −1 and a peroxide at −2. Unlike other even forms, the molecule was relaxed with spin, as a triplet, and has to keep at least 1.4 of its spin of 2 on its own atoms. Two separate added O may lie lower, and so may the charge −4, as two oxide ions. The first starts lay within about 3.5 Å of the chosen O, and were followed wherever they relaxed to. No dispersion correction was added, which would lower a molecule's energy in the film. Its turning and rattling are treated as harmonic vibrations, which is crude in a wide void. A hop moves the defect by over 1.5 Å, or changes which anions are bonded to each other. It keeps its charge all the way, and in r²SCAN has a barrier back of at least 0.15 eV. Ways on which the charge leaves for a band weren't aimed at, and don't count. A hop may only cross the void that it's in, and leaving that can take several times as much, so the lowest doesn't show how mobile it is. It starts beside its cell's widest void, so the barriers to leaving that are probably higher than those between narrower places. Only the triplet's moves to other voids were aimed at, and at most sites only to those in which the molecule has at least 1.6 of its spin. That shuts out narrow voids, and any where it shares its spin with the film's O. A way counts if it keeps 1.4 at every minimum, though it may have less at a saddle. Splitting, or bonding to the film's O as a singlet, may be easier. A hop's barrier is r²SCAN's highest saddle over the start, with no zero-point energy or correction for images. Where it has several, those within 0.1 eV of that one were tested too, and some lower ones, as where its prefactor is large. Its rate adds the waiting time over any of them that lengthens the wait by a quarter or more in some method. An untested one may still be the slowest. A rate is along that one way, and counts no time in any minimum but the start. A hop's end may fall further. A single hop may be undone, so these aren't the activation energies of diffusion. Climbing-image nudged elastic bands (NEBs) ran towards the likeliest neighbouring minima. A saddle was sought at each hump, and any that converged was relaxed down both sides, until saddles, or NEBs with no hump, joined the two ends, or a few rounds had run. The lowest hops found are given, with each sort of end in turn. Rates are from harmonic transition-state theory with quantum modes and no thermal expansion, times Skodje and Truhlar's tunnelling factor for a parabolic barrier. A prefactor is one saddle's rate divided by exp(−barrier/kT), so it includes the zero-point energy, which the barrier leaves out. Every method's rate has r²SCAN's prefactor, in which any other mode within 15 cm⁻¹ of zero counts as 15. The modes are the whole cell's, at the lower cutoff. Structures and charges are r²SCAN's. A way that was still unjoined after a few rounds of NEBs was dropped, unless those put it under every joined hop, in which case more were run. In, Ga and Zn count as bonded to O, F or N within 2.65, 2.35 and 2.5 Å, and to Cl within 0.35 more. Two anions are bonded within 2.1 Å, or 2.3 with Cl. A metal's count of O leaves out an added O₂. Its bond to O is broken or made if it passes that length by 0.15 Å on both sides.", "film's_making": "The film is modelled by 7 cubic, periodic and stoichiometric cells of 162 atoms, with no surface and no hydrogen of their own. A learned potential cooled each from a melt, at 10 K/ps from 1,900 to 700 K, at no pressure. 1 more of this film's cells was dropped for beginning to crystallise. r²SCAN relaxed the cells to zero pressure, though a cube keeps a shear stress of about 1 GPa, and aged them: it put a vacancy (neutral, and +2) or a proton at each O, or a hydride beside each metal atom, relaxed, undid that and relaxed again, and kept any form that was over 0.04 eV lower with no O–O or metal–metal bond. A wider search can still find lower ones. A sputtered or ALD film isn't made so, and its structure may differ.", "known_errors": "At 14 sites of seven such defects in two compositions, r²SCAN's search was repeated with about twice the starts and paths. Two, of F and Cl in an O's place, found lower starts and hadn't ended. Of the others' 14 lowest barriers, eight stayed within 0.05 eV, and six fell, by 3 to 23%, so a lower hop is often missed. Converged again in cells four times as large, in r²SCAN at the lower cutoff, 13 barriers moved by 0.06 eV (root mean square; 4% of their mean), and one of them by about 20%. Another, which moves 26 atoms, didn't converge there. At the same structures, 94 r²SCAN barriers, none of them O₂'s, differed in VASP by 0.05 eV (root mean square; 4% of their mean), and the oxide ion's by 9%. Against the RPA at the same structures, 131 barriers of F, Cl, N₂ and the oxide ion differed by 8% in r²SCAN, 4% in HSE06, 5% in DD-PBE0 and 14% in HISS (root mean squares, over their mean of 1.3 eV). These defects' prefactors weren't tested, and nor was the harmonic approximation.", "lab_check": "We know of no measured barrier or rate that is surely this defect's, so these values are unchecked.", "cell": {"atoms": "In30 Ga6 Zn36 O90", "side_Å": 12.75, "film's_density_g/cm³": 6.14}, "site": "cell 4, site 74, an O that was chosen beside its cell's widest void", "charges": [{"charge": "0", "start": {"it_is": "a triplet O₂ molecule", "bonds": ["O–O at 1.232 Å"], "its_anions": [{"atom": "O", "its_metals_(and_how_many_O_each_has)": "none", "Bader_charge_e": -0.2, "spin": 0.73}, {"atom": "O", "its_metals_(and_how_many_O_each_has)": "Zn at 2.32 Å (4 O)", "Bader_charge_e": -0.1, "spin": 0.86}]}, "other_charges'_lowest_forms,_with_electrons_at_the_conduction_edge": {"−1": {"away_Å": 0.2, "over_this_start,_with_that_move_but_no_barrier_eV": {"r²SCAN": -0.34, "HSE06": -0.75, "DD-PBE0": -1.09, "HISS": -1.32, "HSE06, relaxed": -0.74}}, "−2": {"away_Å": 0.8, "over_this_start,_with_that_move_but_no_barrier_eV": {"r²SCAN": -0.68, "HSE06": -1.14, "DD-PBE0": -1.81, "HISS": -2.03}}}, "search": "12 relaxations at neighbouring places, 12 NEBs and 12 saddles, some of which may be the same", "hops": [{"hop": "O₂ moves to another place", "its_move_Å": 3.88, "saddles_on_the_way": 2, "film's_change": {"furthest_move": "O by 4.22 Å", "move_over_0.5_Å": "7 O and 1 Zn", "bonds_broken": "2 Zn–O", "bonds_made": "1 In–O and 2 Zn–O"}, "saddle": {"its_unstable_mode_moves_most": "O", "bonds": ["O–O at 1.251 Å"], "its_anions": [{"atom": "O", "its_metals_(and_how_many_O_each_has)": "In at 2.35 Å (4 O)", "Bader_charge_e": -0.18, "spin": 0.75}, {"atom": "O", "its_metals_(and_how_many_O_each_has)": "Zn at 2.19 Å (4 O)", "Bader_charge_e": -0.16, "spin": 0.78}], "moving_O's_metals": "In at 2.35 Å (4 O)", "atoms_within_3.5_Å_of_the_moving_O_xyz": "O 0.00 0.00 0.00; O 0.89 -0.14 0.87; In 1.20 -1.05 -1.72; O -1.81 1.17 1.32; O -0.62 -2.05 -1.42; Zn -0.06 1.23 2.30; O 2.14 0.94 -1.53; Zn -0.79 -2.74 0.38; O 0.99 2.55 1.44; O -0.35 -0.47 3.15; Zn 1.00 2.51 -1.73; O 2.63 -1.84 -0.52; Zn -1.58 2.98 0.63; In 2.79 1.94 0.48", "imaginary_wavenumber_cm⁻¹": 78}, "end": {"it_is": "a triplet O₂ molecule", "bonds": ["O–O at 1.238 Å"], "its_anions": [{"atom": "O", "its_metals_(and_how_many_O_each_has)": "Zn at 2.24 Å (4 O), In at 2.49 Å (4 O)", "Bader_charge_e": -0.2, "spin": 0.72}, {"atom": "O", "its_metals_(and_how_many_O_each_has)": "Zn at 2.30 Å (4 O), Zn at 2.48 Å (5 O)", "Bader_charge_e": -0.14, "spin": 0.81}]}, "end_over_the_start_eV": {"r²SCAN": 1.21, "HSE06": 1.35, "DD-PBE0": 1.36, "HISS": 1.43, "HSE06, relaxed": 1.29}, "barrier_eV": {"r²SCAN": 1.38, "HSE06": 1.63, "DD-PBE0": 1.65, "HISS": 1.9}, "barrier's_range_across_methods": {"eV": 0.52, "percent_of_their_mean": 32}, "zero-point_change_eV": -0.05, "rates": {"100 °C": {"prefactor_THz": 33.0, "log10_of_the_rate_per_second": {"r²SCAN": -5.1, "HSE06": -8.5, "DD-PBE0": -8.7, "HISS": -12.2}, "range_in_decades": 7.1}, "250 °C": {"prefactor_THz": 28.0, "log10_of_the_rate_per_second": {"r²SCAN": 0.2, "HSE06": -2.3, "DD-PBE0": -2.4, "HISS": -4.9}, "range_in_decades": 5.1}, "400 °C": {"prefactor_THz": 26.0, "log10_of_the_rate_per_second": {"r²SCAN": 3.1, "HSE06": 1.2, "DD-PBE0": 1.1, "HISS": -0.8}, "range_in_decades": 3.9}}, "notes": ["At the saddle, relaxing in HSE06 led to another structure, with a move of 0.9 Å, so that has no value."]}], "notes": ["In r²SCAN, HSE06, DD-PBE0, HISS and relaxed HSE06, another charge's lowest form lies under the top of every hop that was found, so it may sooner change its charge in a film that has free electrons. Doing so in place may take more."]}], "note_on_the_runs": "A run of rough relaxations has up to four, with the time of all and the steps of the longest.", "run_times": ["rough r²SCAN relaxations of a search, in our DFT code, 3 runs (164 atoms): 805 to 1,397 s each on 8 vCPUs (Intel Xeon).", "rough r²SCAN bands, with their saddles and descents, in our DFT code, 12 runs (164 atoms): 335 to 8,089 s each on 8 vCPUs (AMD EPYC, Intel Xeon).", "r²SCAN saddle search and single point, in our DFT code (164 atoms): 909 s on 16 vCPUs (Intel Xeon).", "single points in HSE06, DD-PBE0, HISS, with the search for lower states, in our DFT code, 2 runs (164 atoms): 297 to 375 s each on one H100.", "HSE06 saddle search and single point, in our DFT code (164 atoms): 182 s on one H100.", "r²SCAN relaxation and single point, in our DFT code (164 atoms): 1,037 s on 16 vCPUs (Intel Xeon).", "HSE06 relaxation and single point, in our DFT code (164 atoms): 70 s on one H100.", "the whole cell's rough r²SCAN force constants, by finite differences, in our DFT code, 2 runs (164 atoms): 316 to 345 s each on one H100."]}